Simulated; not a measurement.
{"formula": "MgAgAu2", "space_group": "I4/mmm", "property": "Mössbauer parameters", "of": {"nucleus": "197Au"}, "method": {"name": "r²SCAN", "program": "dft", "known_error": "Those of linear gold(I) were 11 to 38% too small, and those of square-planar gold(III) up to 1.9 mm/s off, most of all where the measured one is near zero."}, "notes": ["Spin–orbit coupling is left out, which can move the gradients at and beside Au. In our tests it moved some heavy elements' by next to nothing, and Bi's in Bi₂Se₃ by over half."], "structure": {"cell": {"a": 4.181, "c": 7.927}, "sites": [["Mg", "2a", 0, 0, 0], ["Ag", "2b", 0, 0, 0.5], ["Au", "4d", 0, 0.5, 0.25]], "relaxed_in": "r²SCAN", "starting_structure": "a calculated one from the Open Quantum Materials Database"}, "values": {"sites": {"Au": {"isomer_shift_mm_per_s": null, "quadrupole_splitting_mm_per_s": 0.68, "Vzz_1e21_V_per_m2": 6.36, "asymmetry": 0, "Vzz_axis": "along c"}}}, "ground_state": {"method": "r²SCAN", "program": "dft", "energy_above_hull_meV_per_atom": 5, "magnetic_order": "none"}, "notes_on_the_results": {"notes": ["The parameters are for atoms at rest. Velocities are for the γ ray of 77.3 keV. The splitting has the sign of eQVzz, for the ground level's tabulated quadrupole moment Q of +547 mb (Stone, IAEA, INDC(NDS)-0833, 2021).", "At Au the isomer shift comes out as +2.14 mm/s.", "At Au, a coarser mesh of k-points changes the quadrupole splitting by 0.04 mm/s.", "By Löwdin's projections in the DFT code, Au's d orbitals hold 9.81 electrons, and dxy + dx²−y² − (dxz + dyz)/2 − dz² is −0.01, with z along the axis of Vzz. These counts move charge from anions to cations, so they compare only between sites with like neighbours, and to about 0.03 electron. A positive imbalance makes Vzz more positive, but uneven p orbitals, which aren't counted, often outweigh it.", "The isomer shift is against a source in Pt, from the density at the nucleus by a straight line that is fitted to the measured shifts of 12 sites. It misses those by nearly a fifth of their range, so the shift isn't given as a value."]}, "run_times": {"this_property": ["r²SCAN single point with electric field gradients (4 atoms, 16,000 k-points): 80 s on 4 vCPUs (Intel Xeon).", "r²SCAN single point with electric field gradients on a coarser k-mesh as a check (4 atoms, 5,488 k-points): 62 s on 4 vCPUs (Intel Xeon).", "r²SCAN single point (4 atoms, 3,456 k-points): 21 s on 4 vCPUs (AMD EPYC).", "Together these used 11 vCPU-minutes."]}}